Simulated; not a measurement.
{"formula": "Na2Nb2MoS6", "space_group": "R32", "property": "effective masses", "method": {"name": "r²SCAN without spin–orbit coupling or phonons, as the bare bands' conductivity masses, averaged over each edge's carriers at 300 K", "program": "The DFT code and BoltzTraP2 26.3.1", "known_error": "In our tests against HSE06 with spin–orbit coupling, r²SCAN's mean masses were 8% off for the electrons of 12 semiconductors and 13% off for the holes of nine, which were mostly too light."}, "notes": ["A carrier's mass is the harmonic mean over directions.", "The distance to the next band is the least at one k-point, among the states within 0.1 eV of the edge.", "Coordinates of k are in the reciprocal axes of the conventional cell.", "The remaining notes are on the crystal's structure and ground state.", "The gap in r²SCAN is typically 20 to 30% too narrow, by our tests."], "values": {"electron_mass_mₑ": 0.72, "electron_masses_by_direction_mₑ": {"in the ab plane": 0.7, "along c": 0.77}, "electron_density_of_states_mass_mₑ": 2.3, "effective_density_of_conduction_states_at_300_K_per_cm3": 8.8e+19, "conduction_bottom_at": "Γ", "distance_to_the_next_conduction_band_eV": 0.13, "hole_mass_mₑ": 1.1, "hole_masses_by_direction_mₑ": {"in the ab plane": 1.6, "along c": 0.7}, "hole_density_of_states_mass_mₑ": 1.8, "effective_density_of_valence_states_at_300_K_per_cm3": 5.9e+19, "valence_top_at": "zone-boundary point k = (0, 0, 1.5)", "distance_to_the_next_valence_band_eV": 0.12}, "structure": {"cell": {"a": 5.768, "c": 21.854}, "sites": [["Na", "6c", 0, 0, 0.1675], ["Nb", "6c", 0, 0, 0.3335], ["Mo", "3a", 0, 0, 0], ["S", "18f", 0.0012, 0.3291, 0.0709]], "relaxed_in": "r²SCAN", "starting_structure": "a calculated one, made by putting other elements into a structure from the Materials Project or the Crystallography Open Database and relaxing it with the learned potential PET-OMat"}, "ground_state": {"method": "r²SCAN", "program": "dft", "energy_above_hull_meV_per_atom": 0, "magnetic_order": "none"}, "run_times": {"this_property": ["r²SCAN single point with band energies, 2 runs (11 atoms, 50 k-points): 6 s (bands at 1 k-point) and 13 s (bands at 32 k-points) on 4 vCPUs.", "r²SCAN single point with band energies, 5 runs (11 atoms, 50 k-points): from 8 s (bands at 204 k-points) to 15 s (bands at 258 k-points) on 16 vCPUs, summing to 58 s.", "BoltzTraP2, band interpolation and Boltzmann transport (11 atoms, 5 bands, 564 irreducible k-points): 25 s on 4 vCPUs (AMD EPYC).", "Together these used 18 vCPU-minutes."]}}